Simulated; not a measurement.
{"formula": "Ti3NbFe8", "space_group": "R3m", "property": "magnetic ground state among collinear orders", "method": {"name": "r²SCAN", "program": "dft", "known_error": "On metals of V to Ni other than oxides and halides in our tests, it told rightly whether a magnet has a net moment or is an antiferromagnet in 82 of 96, made strong magnets' net moments 14% too large on average, and gave moments to 13 of 22 that have no magnetic order. Its competing phases and elements may have used any of our builds. Put on one zero, their energies agreed within 0.13 meV per atom in nine of ten, but about one magnetic run in fifty ended in another state."}, "notes": ["The moments are spins alone, and a site's is that within a sphere whose radius is about 0.4 of its atom's shortest bond.", "A label such as Ti1 counts that element's sites, in the structure's order.", "Moments that are too large can reverse the polarisation's sign, as they do in iron.", "r²SCAN puts the magnetic metals Cr, Fe and Co too low in energy beside many of their compounds, so one that has been made can seem unstable, most of all where that element is among its competing phases.", "In our tests r²SCAN made most magnetic metals' net moments too large, a few by over half. A weak moment can be several times too large, and even a large one may not be real."], "caution": "Some of these results are doubtful; see the notes after them.", "structure": {"cell": {"a": 4.837, "c": 23.702}, "sites": [["Ti", "3a", 0, 0, 0], ["Ti", "3a", 0, 0, 0.1244], ["Ti", "3a", 0, 0, 0.4982], ["Nb", "3a", 0, 0, 0.6237], ["Fe", "3a", 0, 0, 0.3116], ["Fe", "3a", 0, 0, 0.8116], ["Fe", "9b", 0.1666, 0.8334, 0.3951], ["Fe", "9b", 0.1665, 0.8335, 0.8947]], "relaxed_in": "r²SCAN", "starting_structure": "a guess, made by putting other elements into another crystal's structure, and relaxing or resizing it with learned potentials"}, "values": {"magnetic_order": "ferrimagnetic", "kind_of_order_is_decided_in_this_method": true, "net_moment_μB_per_formula_unit": 14.12, "magnetisation_T": 1.03, "site_moments_μB": {"Ti1": -0.93, "Ti2": -1.06, "Ti3": -0.96, "Nb": -0.68, "Fe1": 2.45, "Fe2": 2.47, "Fe3": 2.48, "Fe4": 2.46}, "spin_polarisation_at_fermi_level_percent": -8, "list_of_orders": [{"order": "the ground state's order (spins opposed in none of the Fe2–Fe3 pairs at 2.42 Å, none of the Fe2–Fe4 pairs at 2.42 Å, none of the Fe1–Fe3 pairs at 2.42 Å, none of the Fe1–Fe4 pairs at 2.42 Å and all of the Fe3–Ti3 pairs at 2.82 Å)", "energy_meV_per_magnetic_atom": 0}, {"order": "spins opposed in none of the Fe2–Fe3 pairs at 2.42 Å, none of the Fe2–Fe4 pairs at 2.42 Å, none of the Fe1–Fe3 pairs at 2.42 Å, all of the Fe1–Fe4 pairs at 2.42 Å and all of the Fe3–Ti3 pairs at 2.82 Å", "energy_meV_per_magnetic_atom": 51}, {"order": "spins opposed in none of the Fe2–Fe3 pairs at 2.42 Å, none of the Fe2–Fe4 pairs at 2.42 Å, all of the Fe1–Fe3 pairs at 2.42 Å, none of the Fe1–Fe4 pairs at 2.42 Å and all of the Fe3–Ti3 pairs at 2.82 Å (0.3 to 1.0 μB on Ti)", "energy_meV_per_magnetic_atom": 57}, {"order": "spins opposed in all of the Fe2–Fe3 pairs at 2.42 Å, none of the Fe2–Fe4 pairs at 2.42 Å, none of the Fe1–Fe3 pairs at 2.42 Å, none of the Fe1–Fe4 pairs at 2.42 Å and none of the Fe3–Ti3 pairs at 2.82 Å (0.2 to 0.9 μB on Ti)", "energy_meV_per_magnetic_atom": 88}]}, "ground_state": {"method": "r²SCAN", "program": "dft", "energy_above_hull_meV_per_atom": 5}, "notes_on_the_results": {"notes": ["By their coarse meshes of k-points, the list's energies can be several meV off.", "The polarisation is averaged over about 0.1 eV, and is negative since it favours the minority spin.", "This is the lowest state found from 49 collinear starts. The list's distances and energies, per Fe, are from rougher runs with fewer k-points, on the structure relaxed from parallel spins. Some spins of a parallel start turned over by themselves, so there is no relaxed parallel state to compare with. The list leaves out further states, from +85 up."]}}